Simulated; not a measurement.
{"formula": "Mg3WRh4", "space_group": "P4/mmm", "property": "electric field gradients and quadrupole couplings", "method": {"name": "r²SCAN", "program": "dft", "known_error": "In our tests on 74 crystals, 83 quadrupole couplings of various elements lay typically 10% from the measured ones, and within 25% four times in five, though small ones can be far off."}, "notes": ["The gradients are for atoms at rest. Vzz is the tensor's principal value of largest size. A coupling is the size of eQVzz/h, for the isotope's tabulated quadrupole moment Q (Stone, IAEA, INDC(NDS)-0833, 2021). A site's number counts its element's sites in the structure's order.", "Spin–orbit coupling is left out, which can move the gradients at and beside W. In our tests it moved some heavy elements' by next to nothing, and Bi's in Bi₂Se₃ by over half.", "We haven't compared a gradient at W with measurement, so the known error doesn't cover it."], "caution": "Some of these results are doubtful; see the notes after them.", "values": {"sites": {"Mg1": {"Vzz_1e21_V_per_m2": -0.07, "asymmetry": 0.0, "Vzz_axis": "along c", "isotope": "25Mg", "quadrupole_coupling_size_MHz": 0.319, "highest_NQR_line_MHz": 0.096}, "Mg2": {"Vzz_1e21_V_per_m2": 0.05, "asymmetry": 0.0, "Vzz_axis": "along c", "isotope": "25Mg", "quadrupole_coupling_size_MHz": 0.259, "highest_NQR_line_MHz": 0.078}, "W": {"Vzz_1e21_V_per_m2": 8.32, "asymmetry": 0.0}, "Rh1": {"Vzz_1e21_V_per_m2": 4.2, "asymmetry": 0.0}, "Rh2": {"Vzz_1e21_V_per_m2": 0.32, "asymmetry": 0.0}}}, "structure": {"cell": {"a": 3.009, "c": 12.941}, "sites": [["Mg", "1a", 0, 0, 0], ["Mg", "2g", 0, 0, 0.2419], ["W", "1b", 0, 0, 0.5], ["Rh", "2h", 0.5, 0.5, 0.1223], ["Rh", "2h", 0.5, 0.5, 0.3735]], "relaxed_in": "r²SCAN", "starting_structure": "a calculated one from the Alexandria database"}, "ground_state": {"method": "r²SCAN", "program": "dft", "energy_above_hull_meV_per_atom": 99, "magnetic_order": "none"}, "notes_on_the_results": {"notes": ["At Mg1, a coarser mesh of k-points changes the gradient by 8%.", "At Mg2, a coarser mesh of k-points changes the gradient by 14%.", "At W, Rh1 and Rh2, a coarser mesh of k-points may change the gradient by up to a quarter, or by 0.04 × 10²¹ V/m² where it is small.", "The remaining notes are on the crystal's structure and ground state.", "Another structure of this formula, one built by analogy with a form of Mg₃Rh₄As, in space group I4/mmm, lies 90 meV per atom below the crystal."]}, "run_times": {"this_property": ["r²SCAN single point with electric field gradients (8 atoms, 3,528 k-points): 20 s on 16 vCPUs (Intel Xeon).", "r²SCAN single point with electric field gradients (8 atoms, 1,734 k-points): 44 s on 4 vCPUs (Intel Xeon).", "Together these used 8.3 vCPU-minutes."]}}